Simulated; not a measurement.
{"formula": "Sr3BN3", "space_group": "P4/mmm", "property": "point defect", "of": {"defect": "B on N's site", "site": ["N", "2g", 0, 0, 0.3392]}, "method": {"name": "r²SCAN supercell at one k-point, searched from several starting structures in PBEsol, corrected for its size, and set against HSE06's band edges", "program": "VASP 6.6.1, with our DFT code for the band edges and the permittivity, and pydefect 0.10.1 for the correction"}, "notes": ["Charges from 0 to −2 were calculated, in a supercell of 56 atoms whose images lie 10.8 Å apart. There, at one mean-value k-point, away from Γ, VASP relaxed nine defect structures with PBEsol, and then, with r²SCAN, the best at each charge that the defect held. A relaxation stops, often at its first step in the second functional, once it is predicted to gain under 4 meV more in the first or 8 meV in the second, and that gain is counted. One that runs out of steps may have up to 50 meV left. The size correction (after Kumagai and Oba) uses a static permittivity of 17 to 21 by axis. Of two sites it is on the one that is lowest at a charge of −2, by 1.56 eV in PBEsol. Its other charges were started only there, and on another site its levels may differ.", "Only the nearest neighbours are listed, so longer bonds may be left out."], "caution": "Some of these results are doubtful; see the notes after them.", "structure": {"cell": {"a": 3.825, "c": 8.395}, "sites": [["Sr", "1a", 0, 0, 0], ["Sr", "2h", 0.5, 0.5, 0.2858], ["B", "1b", 0, 0, 0.5], ["N", "1c", 0.5, 0.5, 0], ["N", "2g", 0, 0, 0.3392]], "relaxed_in": "r²SCAN", "starting_structure": "a calculated one from the Open Quantum Materials Database"}, "values": {"host_band_gap_eV": 1.33, "stable_charges": [0, -1, -2], "further_charges_may_be_stable": true, "transition_levels": [{"charges": "0/-1", "above_valence_band_eV": null, "below_conduction_band_eV": null}, {"charges": "-1/-2", "above_valence_band_eV": 0.84, "below_conduction_band_eV": 0.48}], "formation_energy_with_fermi_level_at_valence_band_top_eV": {"0": null, "-1": 5.36, "-2": 6.2}, "formation_energy_with_fermi_level_in_mid_gap_eV": 4.69, "growth_for_these_energies": {"favours_the_defect": "most", "chemical_potentials_from_elements_at_0_K_eV": {"B": -2.1, "N": -1.73}, "in_equilibrium_with": ["solid Sr₂N from the Materials Project", "solid Sr₃B₂N₄ from OQMD"]}, "opposite_growth": {"chemical_potentials_from_elements_at_0_K_eV": {"B": -3.15, "N": -1.03}, "in_equilibrium_with": ["N₂ gas at 1000 K and 1 bar", "solid Sr₂N from the Materials Project"], "adds_to_formation_energy_eV": 1.75}, "unpaired_electrons": {"-1": 1, "-2": 0}, "capture_of_a_carrier": {"charge_before": -2, "captures": "hole", "zero_phonon_line_eV": 0.84, "relaxation_energy_eV": 0.44, "mean_phonon_energy_meV": 76, "huang_rhys_factor": 5.9, "classical_barrier_to_nonradiative_capture_eV": 0.09, "emission_peak_if_radiative_eV": null, "emission_width_at_300_K_eV": null}}, "ground_state": {"method": "r²SCAN", "program": "our DFT code", "energy_above_hull_meV_per_atom": 0, "magnetic_order": "none"}, "notes_on_the_results": {"notes": ["Aligned by the mean electrostatic potential, HSE06's valence-band top lies 0.42 eV below r²SCAN's, and its conduction-band bottom 0.02 eV above r²SCAN's, whose gap is 0.89 eV with the supercell's settings. Unless it is said below, a deep level stays put while those edges move, so its depth changes by that edge's shift.", "The level (0/−1) isn't given: a further hole may well be held like the one before it, but this method can't show how deeply. It isn't known whether the defect can turn positive.", "At a charge of −2, it has 1 B at 1.54 Å, where N had 1 B at 1.35 Å, and lies 0.3 Å off the site. At a charge of −1, with one unpaired electron and 67% of the atoms' spin on one B and one N, it has 1 B at 1.56 Å, where N had 1 B at 1.35 Å.", "At a charge of −2 the defect can capture a hole from the valence-band top, which frees 0.84 eV. The atoms then move, by 1.4 amu^½ Å in mass-weighted distance, and give 0.44 eV to phonons, so the emission peaks at 0.40 eV. Of that relaxation, 0.28 eV is the correction for the cell's size, mostly for the ions' polarisation beyond it. The motion and its forces are only those within the cell. By the forces that set off that motion, the phonons' mean energy is 76 meV, and so the Huang–Rhys factor is 5.9. That makes the band 0.43 eV wide at half its height in the cold, and 0.45 eV at 300 K. The two states' parabolas cross 0.09 eV up, which is the classical barrier to capture without light. Any error in HSE06's gap passes into these energies. Stiff modes rule the phonons' mean energy, so the Huang–Rhys factor is a lower bound. By these energies so much of what the capture frees goes to phonons that it would hardly give light, so its peak and width are only for information. In our tests in GaN, this method's emission peaks were 0.15 to 0.9 eV too low.", "These further numbers aren't settled. By r²SCAN's own states, at 0, −1 and −2, (0/−1) lies 0.87 eV inside the valence band. A carrier in a wide orbital is counted from its band edge there, and moves with it from r²SCAN to HSE06. The energy of so spread a hole depends on the cell. At its one k-point, the perfect crystal's highest filled level lies 0.17 eV below the valence-band top.", "These numbers aren't settled, and are only for information. With the Fermi level at the valence-band top, the formation energy came out at 5.33 eV or less at a charge of 0. A bound isn't a run's energy, but that of the next charge with a weakly bound carrier added.", "N₂ is taken as no richer than at 1000 K and 1 bar, and all else is at 0 K. The supercell's shape and volume were held, and the strain around this B reaches its images, so the formation energies may be too high or too low.", "The remaining notes are on the crystal's structure and ground state.", "At its size, the gap in r²SCAN is typically 20 to 40% too narrow, by our tests, and can be under half the real one."], "on_the_method": {"known_error": "This sort of defect wasn't checked systematically, but donors' levels deeper than 0.1 eV were 0.4 eV from measured ones on average, and anion vacancies' 0.6 eV; formation energies were 0.5 eV off for Schottky and Frenkel pairs, nearly all in halides, and a like calculation of neutral oxygen vacancies was 0.8 eV off."}}, "run_times": {"this_property": ["Our DFT code, r²SCAN single point (7 atoms, 72 k-points): 6 s on 4 vCPUs (Intel Xeon).", "Our DFT code, HSE06 single point (7 atoms, 128 k-points): 18 s on 16 vCPUs (Intel Xeon).", "Our DFT code, r²SCAN single point with band energies (7 atoms, 144 k-points, bands at 4 k-points): 8 s on 4 vCPUs (Intel Xeon).", "Our DFT code, r²SCAN DFPT Γ-point phonons, permittivity and Born charges with their ground state (7 atoms, 192 k-points, 605-point k-mesh for the density and further k-points of its own for the field's response): 23 s on 16 vCPUs (AMD EPYC).", "pydefect, finite-size charge corrections, 14 runs: 2 to 7 s each on 4 vCPUs, summing to 41 s.", "Its runs, timed or not, include those on the perfect crystal, and any on an element, but not those behind its hull of competing phases."]}}